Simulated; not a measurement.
{"material": "amorphous Ge₀.₈Mg₀.₂O₁.₈ on GaN", "family": "amorphous insulators on GaN and silicon carbide", "design": {"channel": "GaN", "host": "Ge", "guest": "Mg", "share": 0.2, "nitrogen": 0}, "what": "one periodic stack of amorphous Ge₀.₈Mg₀.₂O₁.₈ and GaN(0001), with two interfaces", "formula": "Ga120Mg9Ge36H18N120O90", "method": "Quenched from the melt with the learned potential PET-MAD, and partly relaxed in r²SCAN with the channel's inner planes held. The barriers use this stack's line-up, HSE06 edges for the channel, and dielectric-dependent PBE0 edges for the vibrating glass. The channel is two mirrored halves, whose backs are capped with hydrogen and face each other across a gap.", "check_against_measurements": {"summary": "Barriers for holes were compared with 18 photoemission values from three groups, mostly of simple oxides on GaN. A change of insulator within one group's values was 0.63 eV off, against 1.03 eV for predicting no change, but among the metal oxides alone it was hardly better than predicting no change. Barriers for electrons failed the same check (1.6 eV off, no better than no change), and oxynitrides, the interface's own dipole and the other properties are unchecked.", "properties": {"barrier for holes": {"bar": "missed, with an error in a change of 0.63 eV, where 0.5 was allowed and predicting no change gives 1.03", "least_change_taken_as_resolved": "0.65 eV"}}, "failed": {"barrier for electrons": "an error in a change of 1.63 eV, against a bar of 0.50 and 1.60 for predicting no change"}}, "known_limit": "Against 12 measured cases on GaN and SiC, ten of this method's conduction edges were within about 0.8 eV, as often high as low. MgO's was about 3 eV too low, and that of an oxide of Al and Ti 1.5 eV too high. So a change in the barrier for electrons between insulators was no better than predicting none.", "caveats": ["By our own rule, a cell is partly crystallised if its cations' strongest Bragg peak is over half a perfect crystal's. Glassy ones have 0.15 to 0.4 of it, and some lie between.", "The hybrid's gaps of these glasses can miss those of real films by about 2 eV either way. Silica's is 9.9 eV against a measured 8.9 (Afanas'ev and Stesmans, 2000), and MgO's barriers on GaN are 2.3 eV for holes and 0.1 for electrons, against a measured 1.2 and 2.8 (Supardan and colleagues, 2019)."], "quench_ps": 14.1, "partly_crystallised": false, "strongest_bragg_peak_of_the_cations": 0.182, "barriers_ev": {"electrons": 1.124, "holes": 1.809}, "r2scan_gap_at_one_k_point_ev": 2.16, "largest_force_left_ev_angstrom": 0.064, "structure_from_learned_potential": {"lattice_angstrom": [[9.567, 5.524, 0.0], [-9.567, 5.524, 0.0], [0.0, 0.0, 48.628]], "sites_fractional": [["Ga", 0.9997, 0.4986, 0.5733], ["Ga", 0.1657, 0.8305, 0.5768], ["Ga", 0.9988, 0.9975, 0.5795], ["Ga", 0.1689, 0.3361, 0.5754], ["Ga", 0.3387, 0.67, 0.5778], ["Ga", 0.3343, 0.1681, 0.575], ["Ga", 0.5135, 0.5057, 0.5811], ["Ga", 0.6685, 0.8377, 0.576], ["Ga", 0.4997, 0.9996, 0.5724], ["Ga", 0.6646, 0.3278, 0.5761], ["Ga", 0.8357, 0.6633, 0.5784], ["Ga", 0.8337, 0.1653, 0.5758], ["N", 0.1701, 0.6657, 0.5634], ["N", 0.3298, 0.9989, 0.5629], ["N", 0.1649, 0.1649, 0.5647], ["N", 0.342, 0.5022, 0.5659], ["N", 0.5003, 0.833, 0.5619], ["N", 0.5009, 0.3365, 0.5639], ["N", 0.6727, 0.6706, 0.5649], ["N", 0.8391, 0.0015, 0.5637], ["N", 0.6683, 0.1646, 0.562], ["N", 0.8304, 0.4962, 0.5633], ["N", 0.9987, 0.8328, 0.5646], ["N", 0.0024, 0.3335, 0.5622], ["Ga", 0.1683, 0.6672, 0.5234], ["Ga", 0.332, 0.9995, 0.5229], ["Ga", 0.1654, 0.1655, 0.5239], ["Ga", 0.3359, 0.501, 0.5247], ["Ga", 0.4999, 0.8325, 0.5227], ["Ga", 0.5003, 0.3349, 0.5238], ["Ga", 0.6672, 0.6666, 0.5244], ["Ga", 0.8346, 0.0001, 0.5238], ["Ga", 0.6676, 0.1671, 0.5226], ["Ga", 0.8323, 0.4998, 0.5233], ["Ga", 0.9992, 0.8335, 0.5243], ["Ga", 0.0002, 0.333, 0.5227], ["N", 0.0, 0.5, 0.5104], ["N", 0.1667, 0.8333, 0.5104], ["N", 0.0, 0.0, 0.5104], ["N", 0.1667, 0.3333, 0.5104], ["N", 0.3333, 0.6667, 0.5104], ["N", 0.3333, 0.1667, 0.5104], ["N", 0.5, 0.5, 0.5104], ["N", 0.6667, 0.8333, 0.5104], ["N", 0.5, 0.0, 0.5104], ["N", 0.6667, 0.3333, 0.5104], ["N", 0.8333, 0.6667, 0.5104], ["N", 0.8333, 0.1667, 0.5104], ["Ga", 0.0, 0.5, 0.4702], ["Ga", 0.1667, 0.8333, 0.4702], ["Ga", 0.0, 0.0, 0.4702], ["Ga", 0.1667, 0.3333, 0.4702], ["Ga", 0.3333, 0.6667, 0.4702], ["Ga", 0.3333, 0.1667, 0.4702], ["Ga", 0.5, 0.5, 0.4702], ["Ga", 0.6667, 0.8333, 0.4702], ["Ga", 0.5, 0.0, 0.4702], ["Ga", 0.6667, 0.3333, 0.4702], ["Ga", 0.8333, 0.6667, 0.4702], ["Ga", 0.8333, 0.1667, 0.4702], ["N", 0.1667, 0.6667, 0.457], ["N", 0.3333, 1.0, 0.457], ["N", 0.1667, 0.1667, 0.457], ["N", 0.3333, 0.5, 0.457], ["N", 0.5, 0.8333, 0.457], ["N", 0.5, 0.3333, 0.457], ["N", 0.6667, 0.6667, 0.457], ["N", 0.8333, 1.0, 0.457], ["N", 0.6667, 0.1667, 0.457], ["N", 0.8333, 0.5, 0.457], ["N", 0.0, 0.8333, 0.457], ["N", 1.0, 0.3333, 0.457], ["Ga", 0.1667, 0.6667, 0.4168], ["Ga", 0.3333, 1.0, 0.4168], ["Ga", 0.1667, 0.1667, 0.4168], ["Ga", 0.3333, 0.5, 0.4168], ["Ga", 0.5, 0.8333, 0.4168], ["Ga", 0.5, 0.3333, 0.4168], ["Ga", 0.6667, 0.6667, 0.4168], ["Ga", 0.8333, 1.0, 0.4168], ["Ga", 0.6667, 0.1667, 0.4168], ["Ga", 0.8333, 0.5, 0.4168], ["Ga", 0.0, 0.8333, 0.4168], ["Ga", 1.0, 0.3333, 0.4168], ["N", 0.0, 0.5, 0.4036], ["N", 0.1667, 0.8333, 0.4036], ["N", 0.0, 0.0, 0.4036], ["N", 0.1667, 0.3333, 0.4036], ["N", 0.3333, 0.6667, 0.4036], ["N", 0.3333, 0.1667, 0.4036], ["N", 0.5, 0.5, 0.4036], ["N", 0.6667, 0.8333, 0.4036], ["N", 0.5, 0.0, 0.4036], ["N", 0.6667, 0.3333, 0.4036], ["N", 0.8333, 0.6667, 0.4036], ["N", 0.8333, 0.1667, 0.4036], ["Ga", 0.0, 0.5, 0.3633], ["Ga", 0.1667, 0.8333, 0.3633], ["Ga", 0.0, 0.0, 0.3633], ["Ga", 0.1667, 0.3333, 0.3633], ["Ga", 0.3333, 0.6667, 0.3633], ["Ga", 0.3333, 0.1667, 0.3633], ["Ga", 0.5, 0.5, 0.3633], ["Ga", 0.6667, 0.8333, 0.3633], ["Ga", 0.5, 0.0, 0.3633], ["Ga", 0.6667, 0.3333, 0.3633], ["Ga", 0.8333, 0.6667, 0.3633], ["Ga", 0.8333, 0.1667, 0.3633], ["N", 0.1667, 0.6667, 0.3502], ["N", 0.3333, 1.0, 0.3502], ["N", 0.1667, 0.1667, 0.3502], ["N", 0.3333, 0.5, 0.3502], ["N", 0.5, 0.8333, 0.3502], ["N", 0.5, 0.3333, 0.3502], ["N", 0.6667, 0.6667, 0.3502], ["N", 0.8333, 1.0, 0.3502], ["N", 0.6667, 0.1667, 0.3502], ["N", 0.8333, 0.5, 0.3502], ["N", 0.0, 0.8333, 0.3502], ["N", 1.0, 0.3333, 0.3502], ["H", 0.3333, 1.0, 0.3292], ["H", 0.1667, 0.1667, 0.3292], ["H", 0.3333, 0.5, 0.3292], ["H", 0.5, 0.8333, 0.3292], ["H", 0.6667, 0.6667, 0.3292], ["H", 0.6667, 0.1667, 0.3292], ["H", 0.8333, 0.5, 0.3292], ["H", 0.0, 0.8333, 0.3292], ["H", 1.0, 0.3333, 0.3292], ["Ga", 0.0043, 0.5, 0.9994], ["Ga", 0.1626, 0.8289, 0.9977], ["Ga", 0.0024, 0.9977, 0.9992], ["Ga", 0.1712, 0.3349, 0.006], ["Ga", 0.3371, 0.674, 0.999], ["Ga", 0.3387, 0.17, 0.998], ["Ga", 0.5014, 0.4961, 0.0004], ["Ga", 0.6696, 0.828, 0.9983], ["Ga", 0.5036, 0.002, 0.0047], ["Ga", 0.6645, 0.3234, 0.9987], ["Ga", 0.8308, 0.661, 0.9999], ["Ga", 0.838, 0.1624, 0.9996], ["N", 0.1693, 0.6682, 0.0132], ["N", 0.3325, 0.9969, 0.012], ["N", 0.1694, 0.1667, 0.0133], ["N", 0.3358, 0.506, 0.0131], ["N", 0.5069, 0.8357, 0.0133], ["N", 0.5027, 0.329, 0.0136], ["N", 0.6642, 0.6617, 0.0139], ["N", 0.8336, 0.9957, 0.0129], ["N", 0.6734, 0.1644, 0.0142], ["N", 0.8322, 0.4918, 0.0121], ["N", 0.9985, 0.8303, 0.013], ["N", 0.0026, 0.3325, 0.0133], ["Ga", 0.1672, 0.6675, 0.0529], ["Ga", 0.3317, 0.999, 0.0529], ["Ga", 0.1668, 0.165, 0.0537], ["Ga", 0.3351, 0.5026, 0.0538], ["Ga", 0.5016, 0.8329, 0.0535], ["Ga", 0.5004, 0.3323, 0.0532], ["Ga", 0.6666, 0.6664, 0.0534], ["Ga", 0.8329, 0.999, 0.0528], ["Ga", 0.6685, 0.1676, 0.054], ["Ga", 0.8328, 0.4986, 0.0526], ["Ga", 0.9998, 0.8328, 0.0529], ["Ga", 0.999, 0.3335, 0.0538], ["N", 0.0, 0.5, 0.0666], ["N", 0.1667, 0.8333, 0.0666], ["N", 0.0, 0.0, 0.0666], ["N", 0.1667, 0.3333, 0.0666], ["N", 0.3333, 0.6667, 0.0666], ["N", 0.3333, 0.1667, 0.0666], ["N", 0.5, 0.5, 0.0666], ["N", 0.6667, 0.8333, 0.0666], ["N", 0.5, 0.0, 0.0666], ["N", 0.6667, 0.3333, 0.0666], ["N", 0.8333, 0.6667, 0.0666], ["N", 0.8333, 0.1667, 0.0666], ["Ga", 0.0, 0.5, 0.1068], ["Ga", 0.1667, 0.8333, 0.1068], ["Ga", 0.0, 0.0, 0.1068], ["Ga", 0.1667, 0.3333, 0.1068], ["Ga", 0.3333, 0.6667, 0.1068], ["Ga", 0.3333, 0.1667, 0.1068], ["Ga", 0.5, 0.5, 0.1068], ["Ga", 0.6667, 0.8333, 0.1068], ["Ga", 0.5, 0.0, 0.1068], ["Ga", 0.6667, 0.3333, 0.1068], ["Ga", 0.8333, 0.6667, 0.1068], ["Ga", 0.8333, 0.1667, 0.1068], ["N", 0.1667, 0.6667, 0.12], ["N", 0.3333, 1.0, 0.12], ["N", 0.1667, 0.1667, 0.12], ["N", 0.3333, 0.5, 0.12], ["N", 0.5, 0.8333, 0.12], ["N", 0.5, 0.3333, 0.12], ["N", 0.6667, 0.6667, 0.12], ["N", 0.8333, 1.0, 0.12], ["N", 0.6667, 0.1667, 0.12], ["N", 0.8333, 0.5, 0.12], ["N", 0.0, 0.8333, 0.12], ["N", 1.0, 0.3333, 0.12], ["Ga", 0.1667, 0.6667, 0.1602], ["Ga", 0.3333, 1.0, 0.1602], ["Ga", 0.1667, 0.1667, 0.1602], ["Ga", 0.3333, 0.5, 0.1602], ["Ga", 0.5, 0.8333, 0.1602], ["Ga", 0.5, 0.3333, 0.1602], ["Ga", 0.6667, 0.6667, 0.1602], ["Ga", 0.8333, 1.0, 0.1602], ["Ga", 0.6667, 0.1667, 0.1602], ["Ga", 0.8333, 0.5, 0.1602], ["Ga", 0.0, 0.8333, 0.1602], ["Ga", 1.0, 0.3333, 0.1602], ["N", 0.0, 0.5, 0.1734], ["N", 0.1667, 0.8333, 0.1734], ["N", 0.0, 0.0, 0.1734], ["N", 0.1667, 0.3333, 0.1734], ["N", 0.3333, 0.6667, 0.1734], ["N", 0.3333, 0.1667, 0.1734], ["N", 0.5, 0.5, 0.1734], ["N", 0.6667, 0.8333, 0.1734], ["N", 0.5, 0.0, 0.1734], ["N", 0.6667, 0.3333, 0.1734], ["N", 0.8333, 0.6667, 0.1734], ["N", 0.8333, 0.1667, 0.1734], ["Ga", 0.0, 0.5, 0.2136], ["Ga", 0.1667, 0.8333, 0.2136], ["Ga", 0.0, 0.0, 0.2136], ["Ga", 0.1667, 0.3333, 0.2136], ["Ga", 0.3333, 0.6667, 0.2136], ["Ga", 0.3333, 0.1667, 0.2136], ["Ga", 0.5, 0.5, 0.2136], ["Ga", 0.6667, 0.8333, 0.2136], ["Ga", 0.5, 0.0, 0.2136], ["Ga", 0.6667, 0.3333, 0.2136], ["Ga", 0.8333, 0.6667, 0.2136], ["Ga", 0.8333, 0.1667, 0.2136], ["N", 0.1667, 0.6667, 0.2268], ["N", 0.3333, 1.0, 0.2268], ["N", 0.1667, 0.1667, 0.2268], ["N", 0.3333, 0.5, 0.2268], ["N", 0.5, 0.8333, 0.2268], ["N", 0.5, 0.3333, 0.2268], ["N", 0.6667, 0.6667, 0.2268], ["N", 0.8333, 1.0, 0.2268], ["N", 0.6667, 0.1667, 0.2268], ["N", 0.8333, 0.5, 0.2268], ["N", 0.0, 0.8333, 0.2268], ["N", 1.0, 0.3333, 0.2268], ["H", 0.3333, 1.0, 0.2478], ["H", 0.1667, 0.1667, 0.2478], ["H", 0.3333, 0.5, 0.2478], ["H", 0.5, 0.8333, 0.2478], ["H", 0.6667, 0.6667, 0.2478], ["H", 0.6667, 0.1667, 0.2478], ["H", 0.8333, 0.5, 0.2478], ["H", 0.0, 0.8333, 0.2478], ["H", 1.0, 0.3333, 0.2478], ["Ge", 0.2948, 0.1266, 0.9295], ["Ge", 0.588, 0.6811, 0.7009], ["O", 0.313, 0.5161, 0.9277], ["O", 0.7713, 0.109, 0.8025], ["O", 0.4763, 0.9937, 0.6112], ["Mg", 0.5779, 0.9706, 0.8857], ["Ge", 0.8587, 0.181, 0.9282], ["Ge", 0.8534, 0.4391, 0.9031], ["O", 0.3837, 0.3721, 0.7197], ["Ge", 0.064, 0.651, 0.9422], ["Ge", 0.3457, 0.042, 0.8485], ["O", 0.1938, 0.5136, 0.7462], ["Ge", 0.3651, 0.2161, 0.7273], ["Ge", 0.0266, 0.6542, 0.6309], ["O", 0.99, 0.3364, 0.661], ["O", 0.3079, 0.159, 0.7616], ["O", 0.8477, 0.8124, 0.9187], ["O", 0.9996, 0.4901, 0.6124], ["O", 0.8244, 0.9551, 0.7578], ["O", 0.9767, 0.6367, 0.7459], ["O", 0.0174, 0.251, 0.7157], ["Mg", 0.3556, 0.7532, 0.7197], ["Ge", 0.5649, 0.3691, 0.8365], ["Ge", 0.0329, 0.228, 0.6808], ["Ge", 0.9334, 0.9288, 0.6506], ["O", 0.0771, 0.9308, 0.6674], ["O", 0.6314, 0.2813, 0.6123], ["O", 0.5157, 0.5673, 0.7822], ["Ge", 0.9785, 0.9778, 0.9285], ["O", 0.86, 0.4454, 0.8678], ["Mg", 0.7663, 0.2835, 0.7925], ["O", 0.2444, 0.7182, 0.7926], ["Mg", 0.2783, 0.76, 0.881], ["O", 0.5741, 0.5181, 0.8468], ["O", 0.4298, 0.4175, 0.9673], ["O", 0.7007, 0.4576, 0.7662], ["O", 0.0327, 0.5089, 0.9626], ["O", 0.9358, 0.0959, 0.913], ["Ge", 0.4816, 0.1494, 0.6261], ["O", 0.3688, 0.7456, 0.964], ["Ge", 0.5927, 0.1942, 0.9313], ["O", 0.1761, 0.9954, 0.846], ["O", 0.9224, 0.6892, 0.8313], ["O", 0.909, 0.9925, 0.8143], ["O", 0.575, 0.568, 0.6732], ["Ge", 0.357, 0.6912, 0.9303], ["Ge", 0.9974, 0.3347, 0.6257], ["O", 0.6066, 0.8097, 0.8194], ["O", 0.8184, 0.7326, 0.7766], ["Mg", 0.1922, 0.1894, 0.633], ["O", 0.2681, 0.1102, 0.9643], ["Ge", 0.7221, 0.7009, 0.9424], ["O", 0.1431, 0.8049, 0.6137], ["O", 0.6875, 0.8647, 0.7054], ["O", 0.3745, 0.7026, 0.6148], ["Ge", 0.6668, 0.9032, 0.74], ["O", 0.6516, 0.787, 0.9615], ["O", 0.3593, 0.0219, 0.8072], ["Mg", 0.0101, 0.8827, 0.8245], ["O", 0.1696, 0.6483, 0.8516], ["O", 0.3475, 0.9233, 0.753], ["O", 0.2005, 0.6874, 0.9182], ["O", 0.2506, 0.0841, 0.7051], ["O", 0.8504, 0.1935, 0.9631], ["Ge", 0.9671, 0.7821, 0.7573], ["O", 0.6603, 0.6417, 0.7297], ["O", 0.2993, 0.5376, 0.8117], ["O", 0.154, 0.6299, 0.6537], ["O", 0.5713, 0.1722, 0.7746], ["Ge", 0.5131, 0.8595, 0.6261], ["O", 0.7191, 0.4397, 0.7134], ["O", 0.7169, 0.2047, 0.6826], ["O", 0.8492, 0.1948, 0.6127], ["Ge", 0.1224, 0.9144, 0.7013], ["Mg", 0.505, 0.6085, 0.8224], ["O", 0.6737, 0.0982, 0.9189], ["O", 0.017, 0.0136, 0.6188], ["O", 0.202, 0.2787, 0.6686], ["Ge", 0.8939, 0.5266, 0.836], ["O", 0.9329, 0.6054, 0.9174], ["Ge", 0.7353, 0.9689, 0.8295], ["O", 0.4529, 0.789, 0.9022], ["Ge", 0.5184, 0.0637, 0.7415], ["Ge", 0.2599, 0.8758, 0.7846], ["O", 0.5457, 0.9122, 0.66], ["Ge", 0.4293, 0.185, 0.7868], ["Ge", 0.6979, 0.5854, 0.6434], ["O", 0.1469, 0.3276, 0.6138], ["O", 0.8533, 0.6316, 0.6157], ["Mg", 0.3643, 0.442, 0.6851], ["O", 0.1105, 0.7999, 0.9614], ["O", 0.948, 0.6588, 0.6635], ["O", 0.4715, 0.9561, 0.7083], ["O", 0.5856, 0.2168, 0.9665], ["O", 0.6769, 0.3516, 0.9133], ["O", 0.9922, 0.4751, 0.8135], ["O", 0.4026, 0.941, 0.8645], ["Ge", 0.4281, 0.4528, 0.9326], ["O", 0.3566, 0.2937, 0.9153], ["O", 0.7081, 0.4337, 0.6558], ["Ge", 0.0648, 0.6281, 0.6832], ["O", 0.6785, 0.068, 0.7426], ["O", 0.4491, 0.3159, 0.8077], ["O", 0.5133, 0.1973, 0.7233], ["O", 0.5921, 0.5779, 0.9206], ["O", 0.9173, 0.0584, 0.6688], ["O", 0.4224, 0.0824, 0.9196], ["Ge", 0.6569, 0.5928, 0.7641], ["Ge", 0.0443, 0.3529, 0.7457], ["O", 0.7782, 0.7728, 0.6504], ["O", 0.9979, 0.879, 0.727], ["Mg", 0.3608, 0.602, 0.772], ["O", 0.5651, 0.522, 0.6177], ["O", 0.1733, 0.7792, 0.7033], ["O", 0.9346, 0.344, 0.9123], ["O", 0.8819, 0.3556, 0.7546], ["O", 0.9491, 0.4697, 0.6994], ["O", 0.7827, 0.6164, 0.9641], ["O", 0.4526, 0.1107, 0.6607], ["O", 0.9713, 0.0008, 0.9632], ["O", 0.6676, 0.8868, 0.6116], ["O", 0.0974, 0.8724, 0.7832], ["O", 0.725, 0.3894, 0.8216], ["Ge", 0.5528, 0.0515, 0.6788], ["O", 0.1369, 0.0098, 0.9137], ["Ge", 0.827, 0.472, 0.7418], ["O", 0.4956, 0.7779, 0.7496], ["Ge", 0.8941, 0.0792, 0.7841], ["Ge", 0.1781, 0.5864, 0.8204], ["O", 0.488, 0.2102, 0.8549], ["O", 0.0331, 0.2374, 0.7725], ["Ge", 0.7685, 0.3844, 0.6842], ["O", 0.409, 0.6303, 0.6991], ["O", 0.3368, 0.1628, 0.6141], ["O", 0.7329, 0.0299, 0.8609]]}, "structure_after_r2scan": {"lattice_angstrom": [[9.567, 5.524, 0.0], [-9.567, 5.524, 0.0], [0.0, 0.0, 48.628]], "sites_fractional": [["Ga", 0.9974, 0.4982, 0.5736], ["Ga", 0.1629, 0.8296, 0.5774], ["Ga", 0.9951, 0.9958, 0.5796], ["Ga", 0.166, 0.3352, 0.5761], ["Ga", 0.336, 0.6692, 0.5781], ["Ga", 0.3314, 0.1676, 0.5754], ["Ga", 0.5099, 0.5043, 0.5811], ["Ga", 0.6655, 0.8372, 0.5766], ["Ga", 0.4975, 0.9993, 0.5729], ["Ga", 0.662, 0.327, 0.5765], ["Ga", 0.8324, 0.6621, 0.5786], ["Ga", 0.8312, 0.1649, 0.5759], ["N", 0.1679, 0.6654, 0.5636], ["N", 0.3276, 0.9984, 0.5633], ["N", 0.1619, 0.1639, 0.565], ["N", 0.339, 0.5013, 0.5661], ["N", 0.498, 0.8327, 0.5623], ["N", 0.4984, 0.3357, 0.564], ["N", 0.6698, 0.6701, 0.5652], ["N", 0.8357, 0.0004, 0.5639], ["N", 0.6658, 0.1641, 0.5622], ["N", 0.8281, 0.4954, 0.5634], ["N", 0.9962, 0.8319, 0.5647], ["N", 0.0004, 0.3332, 0.5624], ["Ga", 0.168, 0.6673, 0.5236], ["Ga", 0.3317, 0.9994, 0.5232], ["Ga", 0.165, 0.1655, 0.524], ["Ga", 0.3354, 0.5008, 0.5248], ["Ga", 0.4998, 0.8326, 0.5229], ["Ga", 0.5001, 0.3348, 0.5239], ["Ga", 0.6671, 0.6668, 0.5246], ["Ga", 0.8341, 0.9999, 0.5239], ["Ga", 0.6673, 0.167, 0.5228], ["Ga", 0.832, 0.4997, 0.5234], ["Ga", 0.9989, 0.8333, 0.5244], ["Ga", 0.0001, 0.3331, 0.5229], ["N", 0.0, 0.5, 0.5104], ["N", 0.1667, 0.8333, 0.5104], ["N", 0.0, 0.0, 0.5104], ["N", 0.1667, 0.3333, 0.5104], ["N", 0.3333, 0.6667, 0.5104], ["N", 0.3333, 0.1667, 0.5104], ["N", 0.5, 0.5, 0.5104], ["N", 0.6667, 0.8333, 0.5104], ["N", 0.5, 0.0, 0.5104], ["N", 0.6667, 0.3333, 0.5104], ["N", 0.8333, 0.6667, 0.5104], ["N", 0.8333, 0.1667, 0.5104], ["Ga", 0.0, 0.5, 0.4702], ["Ga", 0.1667, 0.8333, 0.4702], ["Ga", 0.0, 0.0, 0.4702], ["Ga", 0.1667, 0.3333, 0.4702], ["Ga", 0.3333, 0.6667, 0.4702], ["Ga", 0.3333, 0.1667, 0.4702], ["Ga", 0.5, 0.5, 0.4702], ["Ga", 0.6667, 0.8333, 0.4702], ["Ga", 0.5, 0.0, 0.4702], ["Ga", 0.6667, 0.3333, 0.4702], ["Ga", 0.8333, 0.6667, 0.4702], ["Ga", 0.8333, 0.1667, 0.4702], ["N", 0.1667, 0.6667, 0.457], ["N", 0.3333, 1.0, 0.457], ["N", 0.1667, 0.1667, 0.457], ["N", 0.3333, 0.5, 0.457], ["N", 0.5, 0.8333, 0.457], ["N", 0.5, 0.3333, 0.457], ["N", 0.6667, 0.6667, 0.457], ["N", 0.8333, 1.0, 0.457], ["N", 0.6667, 0.1667, 0.457], ["N", 0.8333, 0.5, 0.457], ["N", 0.0, 0.8333, 0.457], ["N", 1.0, 0.3333, 0.457], ["Ga", 0.1667, 0.6667, 0.4168], ["Ga", 0.3333, 1.0, 0.4168], ["Ga", 0.1667, 0.1667, 0.4168], ["Ga", 0.3333, 0.5, 0.4168], ["Ga", 0.5, 0.8333, 0.4168], ["Ga", 0.5, 0.3333, 0.4168], ["Ga", 0.6667, 0.6667, 0.4168], ["Ga", 0.8333, 1.0, 0.4168], ["Ga", 0.6667, 0.1667, 0.4168], ["Ga", 0.8333, 0.5, 0.4168], ["Ga", 0.0, 0.8333, 0.4168], ["Ga", 1.0, 0.3333, 0.4168], ["N", 0.0, 0.5, 0.4036], ["N", 0.1667, 0.8333, 0.4036], ["N", 0.0, 0.0, 0.4036], ["N", 0.1667, 0.3333, 0.4036], ["N", 0.3333, 0.6667, 0.4036], ["N", 0.3333, 0.1667, 0.4036], ["N", 0.5, 0.5, 0.4036], ["N", 0.6667, 0.8333, 0.4036], ["N", 0.5, 0.0, 0.4036], ["N", 0.6667, 0.3333, 0.4036], ["N", 0.8333, 0.6667, 0.4036], ["N", 0.8333, 0.1667, 0.4036], ["Ga", 0.0, 0.5, 0.3633], ["Ga", 0.1667, 0.8333, 0.3633], ["Ga", 0.0, 0.0, 0.3633], ["Ga", 0.1667, 0.3333, 0.3633], ["Ga", 0.3333, 0.6667, 0.3633], ["Ga", 0.3333, 0.1667, 0.3633], ["Ga", 0.5, 0.5, 0.3633], ["Ga", 0.6667, 0.8333, 0.3633], ["Ga", 0.5, 0.0, 0.3633], ["Ga", 0.6667, 0.3333, 0.3633], ["Ga", 0.8333, 0.6667, 0.3633], ["Ga", 0.8333, 0.1667, 0.3633], ["N", 0.1667, 0.6667, 0.3502], ["N", 0.3333, 1.0, 0.3502], ["N", 0.1667, 0.1667, 0.3502], ["N", 0.3333, 0.5, 0.3502], ["N", 0.5, 0.8333, 0.3502], ["N", 0.5, 0.3333, 0.3502], ["N", 0.6667, 0.6667, 0.3502], ["N", 0.8333, 1.0, 0.3502], ["N", 0.6667, 0.1667, 0.3502], ["N", 0.8333, 0.5, 0.3502], ["N", 0.0, 0.8333, 0.3502], ["N", 1.0, 0.3333, 0.3502], ["H", 0.3333, 1.0, 0.3292], ["H", 0.1667, 0.1667, 0.3292], ["H", 0.3333, 0.5, 0.3292], ["H", 0.5, 0.8333, 0.3292], ["H", 0.6667, 0.6667, 0.3292], ["H", 0.6667, 0.1667, 0.3292], ["H", 0.8333, 0.5, 0.3292], ["H", 0.0, 0.8333, 0.3292], ["H", 1.0, 0.3333, 0.3292], ["Ga", 0.0011, 0.5025, 0.9994], ["Ga", 0.1629, 0.8315, 0.998], ["Ga", 0.0007, 0.0, 0.9995], ["Ga", 0.1694, 0.3346, 0.0056], ["Ga", 0.339, 0.6811, 0.9993], ["Ga", 0.3343, 0.1685, 0.9988], ["Ga", 0.5031, 0.4981, 0.0004], ["Ga", 0.6686, 0.8316, 0.9987], ["Ga", 0.5061, 0.0108, 0.0009], ["Ga", 0.6592, 0.3197, 0.0005], ["Ga", 0.8297, 0.6651, 0.9997], ["Ga", 0.8374, 0.1662, 0.9993], ["N", 0.168, 0.6692, 0.0132], ["N", 0.3322, 0.9992, 0.0116], ["N", 0.1673, 0.1672, 0.014], ["N", 0.3363, 0.5072, 0.0116], ["N", 0.5081, 0.8426, 0.0131], ["N", 0.4991, 0.3293, 0.014], ["N", 0.6649, 0.6655, 0.0139], ["N", 0.8335, 0.9996, 0.0128], ["N", 0.6752, 0.1662, 0.0153], ["N", 0.8281, 0.494, 0.0118], ["N", 0.9988, 0.8333, 0.013], ["N", 0.0026, 0.3359, 0.0129], ["Ga", 0.1669, 0.6677, 0.0529], ["Ga", 0.3326, 0.9993, 0.0525], ["Ga", 0.1665, 0.165, 0.0539], ["Ga", 0.3354, 0.5029, 0.0533], ["Ga", 0.5023, 0.8354, 0.0531], ["Ga", 0.4998, 0.3324, 0.0535], ["Ga", 0.6671, 0.6672, 0.0533], ["Ga", 0.8327, 0.9997, 0.0527], ["Ga", 0.6678, 0.1664, 0.0543], ["Ga", 0.832, 0.4991, 0.0526], ["Ga", 0.9999, 0.8334, 0.0528], ["Ga", 0.9986, 0.3335, 0.0536], ["N", 0.0, 0.5, 0.0666], ["N", 0.1667, 0.8333, 0.0666], ["N", 0.0, 0.0, 0.0666], ["N", 0.1667, 0.3333, 0.0666], ["N", 0.3333, 0.6667, 0.0666], ["N", 0.3333, 0.1667, 0.0666], ["N", 0.5, 0.5, 0.0666], ["N", 0.6667, 0.8333, 0.0666], ["N", 0.5, 0.0, 0.0666], ["N", 0.6667, 0.3333, 0.0666], ["N", 0.8333, 0.6667, 0.0666], ["N", 0.8333, 0.1667, 0.0666], ["Ga", 0.0, 0.5, 0.1068], ["Ga", 0.1667, 0.8333, 0.1068], ["Ga", 0.0, 0.0, 0.1068], ["Ga", 0.1667, 0.3333, 0.1068], ["Ga", 0.3333, 0.6667, 0.1068], ["Ga", 0.3333, 0.1667, 0.1068], ["Ga", 0.5, 0.5, 0.1068], ["Ga", 0.6667, 0.8333, 0.1068], ["Ga", 0.5, 0.0, 0.1068], ["Ga", 0.6667, 0.3333, 0.1068], ["Ga", 0.8333, 0.6667, 0.1068], ["Ga", 0.8333, 0.1667, 0.1068], ["N", 0.1667, 0.6667, 0.12], ["N", 0.3333, 1.0, 0.12], ["N", 0.1667, 0.1667, 0.12], ["N", 0.3333, 0.5, 0.12], ["N", 0.5, 0.8333, 0.12], ["N", 0.5, 0.3333, 0.12], ["N", 0.6667, 0.6667, 0.12], ["N", 0.8333, 1.0, 0.12], ["N", 0.6667, 0.1667, 0.12], ["N", 0.8333, 0.5, 0.12], ["N", 0.0, 0.8333, 0.12], ["N", 1.0, 0.3333, 0.12], ["Ga", 0.1667, 0.6667, 0.1602], ["Ga", 0.3333, 1.0, 0.1602], ["Ga", 0.1667, 0.1667, 0.1602], ["Ga", 0.3333, 0.5, 0.1602], ["Ga", 0.5, 0.8333, 0.1602], ["Ga", 0.5, 0.3333, 0.1602], ["Ga", 0.6667, 0.6667, 0.1602], ["Ga", 0.8333, 1.0, 0.1602], ["Ga", 0.6667, 0.1667, 0.1602], ["Ga", 0.8333, 0.5, 0.1602], ["Ga", 0.0, 0.8333, 0.1602], ["Ga", 1.0, 0.3333, 0.1602], ["N", 0.0, 0.5, 0.1734], ["N", 0.1667, 0.8333, 0.1734], ["N", 0.0, 0.0, 0.1734], ["N", 0.1667, 0.3333, 0.1734], ["N", 0.3333, 0.6667, 0.1734], ["N", 0.3333, 0.1667, 0.1734], ["N", 0.5, 0.5, 0.1734], ["N", 0.6667, 0.8333, 0.1734], ["N", 0.5, 0.0, 0.1734], ["N", 0.6667, 0.3333, 0.1734], ["N", 0.8333, 0.6667, 0.1734], ["N", 0.8333, 0.1667, 0.1734], ["Ga", 0.0, 0.5, 0.2136], ["Ga", 0.1667, 0.8333, 0.2136], ["Ga", 0.0, 0.0, 0.2136], ["Ga", 0.1667, 0.3333, 0.2136], ["Ga", 0.3333, 0.6667, 0.2136], ["Ga", 0.3333, 0.1667, 0.2136], ["Ga", 0.5, 0.5, 0.2136], ["Ga", 0.6667, 0.8333, 0.2136], ["Ga", 0.5, 0.0, 0.2136], ["Ga", 0.6667, 0.3333, 0.2136], ["Ga", 0.8333, 0.6667, 0.2136], ["Ga", 0.8333, 0.1667, 0.2136], ["N", 0.1667, 0.6667, 0.2268], ["N", 0.3333, 1.0, 0.2268], ["N", 0.1667, 0.1667, 0.2268], ["N", 0.3333, 0.5, 0.2268], ["N", 0.5, 0.8333, 0.2268], ["N", 0.5, 0.3333, 0.2268], ["N", 0.6667, 0.6667, 0.2268], ["N", 0.8333, 1.0, 0.2268], ["N", 0.6667, 0.1667, 0.2268], ["N", 0.8333, 0.5, 0.2268], ["N", 0.0, 0.8333, 0.2268], ["N", 1.0, 0.3333, 0.2268], ["H", 0.3333, 1.0, 0.2478], ["H", 0.1667, 0.1667, 0.2478], ["H", 0.3333, 0.5, 0.2478], ["H", 0.5, 0.8333, 0.2478], ["H", 0.6667, 0.6667, 0.2478], ["H", 0.6667, 0.1667, 0.2478], ["H", 0.8333, 0.5, 0.2478], ["H", 0.0, 0.8333, 0.2478], ["H", 1.0, 0.3333, 0.2478], ["Ge", 0.3062, 0.1606, 0.929], ["Ge", 0.5653, 0.6708, 0.7018], ["O", 0.3342, 0.536, 0.9357], ["O", 0.7432, 0.0969, 0.803], ["O", 0.472, 0.9927, 0.6118], ["Mg", 0.5576, 0.9779, 0.8863], ["Ge", 0.8575, 0.2003, 0.928], ["Ge", 0.8388, 0.4527, 0.9059], ["O", 0.3581, 0.361, 0.721], ["Ge", 0.0592, 0.6661, 0.9426], ["Ge", 0.3141, 0.0302, 0.8501], ["O", 0.1663, 0.4978, 0.7474], ["Ge", 0.3425, 0.2062, 0.7288], ["Ge", 0.0148, 0.6518, 0.6313], ["O", 0.9757, 0.3307, 0.6614], ["O", 0.2825, 0.1489, 0.7629], ["O", 0.8603, 0.8459, 0.918], ["O", 0.9933, 0.4881, 0.6127], ["O", 0.7983, 0.9415, 0.759], ["O", 0.9515, 0.6258, 0.7473], ["O", 0.9901, 0.2375, 0.7161], ["Mg", 0.3351, 0.7472, 0.7205], ["Ge", 0.5342, 0.3571, 0.8384], ["Ge", 0.011, 0.2173, 0.6813], ["Ge", 0.9164, 0.9227, 0.6507], ["O", 0.0608, 0.9283, 0.668], ["O", 0.6246, 0.2793, 0.6127], ["O", 0.4905, 0.5554, 0.7837], ["Ge", 0.9895, 0.0088, 0.9289], ["O", 0.7985, 0.4431, 0.8712], ["Mg", 0.7404, 0.2736, 0.7942], ["O", 0.2059, 0.7042, 0.7948], ["Mg", 0.263, 0.7475, 0.8821], ["O", 0.5428, 0.5065, 0.8484], ["O", 0.5067, 0.4561, 0.9648], ["O", 0.6738, 0.4444, 0.7674], ["O", 0.0158, 0.5194, 0.9624], ["O", 0.9496, 0.1293, 0.9137], ["Ge", 0.4749, 0.1475, 0.6265], ["O", 0.3717, 0.77, 0.9655], ["Ge", 0.5879, 0.1928, 0.9349], ["O", 0.1446, 0.9837, 0.8478], ["O", 0.9023, 0.6773, 0.8317], ["O", 0.8793, 0.9797, 0.8154], ["O", 0.5561, 0.5604, 0.6739], ["Ge", 0.3582, 0.7045, 0.9325], ["Ge", 0.9909, 0.333, 0.6261], ["O", 0.5757, 0.7997, 0.8216], ["O", 0.792, 0.7199, 0.7773], ["Mg", 0.1806, 0.1802, 0.6342], ["O", 0.283, 0.1679, 0.9637], ["Ge", 0.7385, 0.728, 0.9415], ["O", 0.1353, 0.802, 0.6142], ["O", 0.6635, 0.8539, 0.7067], ["O", 0.367, 0.7018, 0.6153], ["Ge", 0.6407, 0.8907, 0.7413], ["O", 0.6582, 0.802, 0.9614], ["O", 0.3269, 0.0087, 0.8088], ["Mg", 0.9799, 0.8711, 0.8258], ["O", 0.1461, 0.6278, 0.8544], ["O", 0.3232, 0.9099, 0.7546], ["O", 0.195, 0.6828, 0.92], ["O", 0.2346, 0.0705, 0.7066], ["O", 0.8378, 0.2078, 0.963], ["Ge", 0.9401, 0.7719, 0.7577], ["O", 0.6346, 0.6285, 0.7307], ["O", 0.2701, 0.5259, 0.8123], ["O", 0.139, 0.6251, 0.6545], ["O", 0.5435, 0.1579, 0.7771], ["Ge", 0.5065, 0.8575, 0.6268], ["O", 0.7005, 0.4329, 0.714], ["O", 0.7001, 0.1978, 0.6843], ["O", 0.8436, 0.193, 0.6127], ["Ge", 0.1005, 0.9049, 0.7019], ["Mg", 0.4756, 0.5974, 0.8237], ["O", 0.6709, 0.1088, 0.9184], ["O", 0.0048, 0.0076, 0.6192], ["O", 0.1809, 0.2662, 0.6698], ["Ge", 0.8592, 0.5115, 0.8383], ["O", 0.9365, 0.6263, 0.9159], ["Ge", 0.7067, 0.9601, 0.8304], ["O", 0.446, 0.7944, 0.9032], ["Ge", 0.4936, 0.054, 0.7435], ["Ge", 0.23, 0.8636, 0.7858], ["O", 0.5326, 0.9075, 0.661], ["Ge", 0.4012, 0.1725, 0.7885], ["Ge", 0.6813, 0.5792, 0.6444], ["O", 0.1401, 0.3236, 0.6145], ["O", 0.8438, 0.629, 0.6161], ["Mg", 0.3416, 0.4319, 0.6864], ["O", 0.127, 0.8213, 0.9609], ["O", 0.9341, 0.656, 0.6638], ["O", 0.4491, 0.9508, 0.7092], ["O", 0.5627, 0.1777, 0.9706], ["O", 0.6832, 0.369, 0.9256], ["O", 0.959, 0.4556, 0.8172], ["O", 0.3746, 0.9317, 0.8659], ["Ge", 0.4591, 0.4822, 0.9325], ["O", 0.3769, 0.3265, 0.9138], ["O", 0.6922, 0.4284, 0.6567], ["Ge", 0.0464, 0.6206, 0.6836], ["O", 0.652, 0.0549, 0.7445], ["O", 0.4185, 0.3018, 0.8096], ["O", 0.4943, 0.1926, 0.726], ["O", 0.6142, 0.611, 0.9177], ["O", 0.895, 0.0488, 0.669], ["O", 0.4222, 0.0995, 0.9201], ["Ge", 0.6301, 0.58, 0.7651], ["Ge", 0.0165, 0.3383, 0.7464], ["O", 0.7622, 0.7654, 0.6514], ["O", 0.972, 0.8668, 0.7269], ["Mg", 0.3332, 0.584, 0.7726], ["O", 0.5529, 0.5184, 0.6182], ["O", 0.1512, 0.7698, 0.7045], ["O", 0.9271, 0.3602, 0.911], ["O", 0.856, 0.3439, 0.7558], ["O", 0.9308, 0.4617, 0.6995], ["O", 0.8209, 0.6626, 0.9625], ["O", 0.4424, 0.1093, 0.6611], ["O", 0.983, 0.0313, 0.9638], ["O", 0.661, 0.8835, 0.6125], ["O", 0.0701, 0.8656, 0.7833], ["O", 0.6933, 0.3753, 0.8233], ["Ge", 0.5361, 0.0449, 0.68], ["O", 0.1477, 0.0437, 0.9138], ["Ge", 0.8018, 0.4612, 0.7433], ["O", 0.4698, 0.7645, 0.7508], ["Ge", 0.8663, 0.0664, 0.7851], ["Ge", 0.1468, 0.5707, 0.8221], ["O", 0.4558, 0.1984, 0.8569], ["O", 0.0058, 0.2236, 0.7733], ["Ge", 0.7512, 0.3774, 0.6851], ["O", 0.3864, 0.6207, 0.7], ["O", 0.3292, 0.1604, 0.6146], ["O", 0.7093, 0.0301, 0.8612]]}, "definitions": "The barrier for holes is the channel's valence edge less the insulator's, and that for electrons is the insulator's conduction edge less the channel's. By our own rule, the glass's valence edge passes over one filled level for every 20 anions, which in oxides usually puts it 0.2 to 0.7 eV under the highest, and with nitrogen can put it further. Its conduction edge passes over up to as many empty levels that are spread over fewer than ten atoms.", "run_times": ["r²SCAN and HSE06 on the channel's crystal (4 atoms): 11 s on 16 vCPUs (Intel Xeon).", "melt, quench and vibrations of the glass with PET-MAD, 6 runs (112 atoms): 919 to 2,977 s each on 4 vCPUs (AMD EPYC, Intel Xeon).", "r²SCAN relaxation of the glass in the DFT code, 6 runs (112 atoms): 230 to 579 s each on 16 vCPUs (AMD EPYC, Intel Xeon).", "levels of the glass in the DFT code, once with HSE06 and twice with dielectric-dependent PBE0, 6 runs (112 atoms): 541 to 1,096 s each on 16 vCPUs (Intel Xeon).", "melt and quench of the insulator on the channel with PET-MAD, 10 runs (303 atoms): 1,066 to 5,552 s each on 16 vCPUs (AMD EPYC, Intel Xeon).", "r²SCAN relaxation of the stack in the DFT code, 10 runs (393 atoms): 546 to 1,120 s each on 16 vCPUs (Intel Xeon)."]}